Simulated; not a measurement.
{"series": "Ru(CH3)Cl(CO)3* + H* → RuCl(CO)3* + CH4*, on the clean faces of conductors", "what_changes": "the face", "about": "These values are gathered from the members' own records, and the series may have further members that aren't given here. A pair of members is compared in the methods that have both. The methods disagree on it if two put it in opposite orders, each by more than any stated margin, and it's otherwise too close to tell if one is within that margin. Signs are counted likewise. A percentage is null where the mean size is within the margin. Agreement between methods doesn't show that they're right.", "quantities": [{"quantity": "the reaction's energy, in eV", "methods_and_checks": ["Plane-wave PAW DFT. rev-vdW-DF2 made the structures and vibrations, from starts that learned potentials proposed, and r²SCAN+rVV10, optB88-vdW and RPBE are single points on those structures. optB88-vdW is close kin to rev-vdW-DF2, so their agreement shows little, and RPBE has no dispersion, so it binds large fragments too weakly. A star marks what is adsorbed. Each fragment is alone in its cell on a clean face, where a film that grows is crowded and rough. Energies are electronic, with no zero-point energy unless they say so. Against 9 binding energies of H, O and small molecules on Ru, Rh and Ir, derived from measurements, the mean absolute error was 0.33 eV (29% of the mean size) in rev-vdW-DF2, 0.49 (43%) in r²SCAN+rVV10, 0.33 (29%) in optB88-vdW and 0.29 (25%) in RPBE. In rev-vdW-DF2, all of them were too strong. RPBE's error is mostly that of NH₃ and two alkanes, which it binds too weakly or not at all. In rev-vdW-DF2, 7 differences between them of over 0.2 eV (0.61 on average) were 25% off, and 100% had the right sign. So rev-vdW-DF2 missed our pass mark (0.2 eV and 25%, with differences under 50% off and 85% right in sign). Trends between faces are barely tested. No measured case had a halogen, a precursor or a large ligand, or was on Mo or a compound. In all 26 whole reactions that were checked against tabulated enthalpies (of metal halides, carbonyls and RuO₄), all four methods put the way from the gaseous precursor to the film too far uphill, by a mean 1.6 to 1.9 eV a molecule (47% to 57% of the mean size). Their spread doesn't show this error, and how it's shared among the steps is unknown."], "members": [{"member": "Ru(0001)", "note": "Ru(CH3)Cl(CO)3* has a ligand that touches its Ru only by another atom than the usual C, which is 2.68 Å away. RuCl(CO)3* has a ligand that touches its Ru only by another atom than the usual C, which is 2.65 Å away.", "rev-vdW-DF2": -0.32, "r²SCAN+rVV10": -0.29, "optB88-vdW": -0.39, "RPBE": -0.64}, {"member": "RuAl(100)", "rev-vdW-DF2": -0.96, "r²SCAN+rVV10": -1.12, "optB88-vdW": -0.78, "RPBE": -0.94}, {"member": "RuAl(110)", "rev-vdW-DF2": 0.09, "r²SCAN+rVV10": 0.21, "optB88-vdW": 0.03, "RPBE": -0.09}], "agreement": {"margin": 0.05, "all methods but RPBE": {"on_each_member's_sign": {"agree": 2, "disagree": 0, "too_close_to_tell": 1}, "on_each_pair's_order": {"agree": 3, "disagree": 0}}, "all methods": {"on_each_member's_sign": {"agree": 2, "disagree": 1}, "on_each_pair's_order": {"agree": 3, "disagree": 0}}, "r²SCAN+rVV10 against rev-vdW-DF2": {"on_each_member's_sign": {"agree": 3, "disagree": 0}, "on_each_pair's_order": {"agree": 3, "disagree": 0}, "mean_difference": -0.00333, "mean_absolute_difference_as_percent_of_the_mean_size": 22.6, "mean_absolute_difference_in_changes_between_members_as_percent_of_their_mean_size": 26.7}, "optB88-vdW against rev-vdW-DF2": {"on_each_member's_sign": {"agree": 2, "disagree": 0, "too_close_to_tell": 1}, "on_each_pair's_order": {"agree": 3, "disagree": 0}, "mean_difference": 0.0167, "mean_absolute_difference_as_percent_of_the_mean_size": 22.6, "mean_absolute_difference_in_changes_between_members_as_percent_of_their_mean_size": 23.8}, "RPBE against rev-vdW-DF2": {"on_each_member's_sign": {"agree": 2, "disagree": 1}, "on_each_pair's_order": {"agree": 3, "disagree": 0}, "mean_difference": -0.16, "mean_absolute_difference_as_percent_of_the_mean_size": 38.0, "mean_absolute_difference_in_changes_between_members_as_percent_of_their_mean_size": 32.4}}}, {"quantity": "the barrier, as the rise from the reactants to the highest of them, the top and the products, in eV", "methods_and_checks": ["Plane-wave PAW DFT. rev-vdW-DF2 made the structures and vibrations, from starts that learned potentials proposed, and r²SCAN+rVV10, optB88-vdW and RPBE are single points on those structures. optB88-vdW is close kin to rev-vdW-DF2, so their agreement shows little, and RPBE has no dispersion, so it binds large fragments too weakly. A star marks what is adsorbed. Each fragment is alone in its cell on a clean face, where a film that grows is crowded and rough. Energies are electronic, with no zero-point energy unless they say so. Against 15 barriers of small molecules on Ru, Rh, Ir and NiAl, derived from measurements (three are those of functionals that match molecular beams, one of them RPBE), the mean absolute error was 0.41 eV (46% of the mean size) in rev-vdW-DF2, 0.50 (55%) in r²SCAN+rVV10, 0.35 (39%) in optB88-vdW and 0.16 (18%) in RPBE. On average rev-vdW-DF2 put the 7 from the gas 0.56 eV (77%) too low, the 5 splittings on the surface 0.29 eV (31%) too low and the 3 recombinations 0.28 eV (22%) too high. In rev-vdW-DF2, 29 differences between them of over 0.2 eV (0.87 on average) were 58% off, and 86% had the right sign. So rev-vdW-DF2 missed our pass mark (0.2 eV and 25%, with differences under 50% off and 85% right in sign). RPBE met it. Trends between faces are barely tested. No measured case had a halogen, a precursor or a large ligand, or was on Mo or a silicide. In all 26 whole reactions that were checked against tabulated enthalpies (of metal halides, carbonyls and RuO₄), all four methods put the way from the gaseous precursor to the film too far uphill, by a mean 1.6 to 1.9 eV a molecule (47% to 57% of the mean size). Their spread doesn't show this error, and how it's shared among the steps is unknown."], "members": [{"member": "Ru(0001)", "note": "Ru(CH3)Cl(CO)3* has a ligand that touches its Ru only by another atom than the usual C, which is 2.68 Å away. RuCl(CO)3* has a ligand that touches its Ru only by another atom than the usual C, which is 2.65 Å away. ", "rev-vdW-DF2": 1.27, "r²SCAN+rVV10": 1.34, "optB88-vdW": 1.25, "RPBE": 1.1}, {"member": "RuAl(100)", "rev-vdW-DF2": 0.99, "r²SCAN+rVV10": 1.01, "optB88-vdW": 1.05, "RPBE": 1.17}, {"member": "RuAl(110)", "rev-vdW-DF2": 1.76, "r²SCAN+rVV10": 2.01, "optB88-vdW": 1.7, "RPBE": 1.5}], "agreement": {"margin": 0.05, "all methods but RPBE": {"on_each_member's_sign": {"agree": 3, "disagree": 0}, "on_each_pair's_order": {"agree": 3, "disagree": 0}}, "all methods": {"on_each_member's_sign": {"agree": 3, "disagree": 0}, "on_each_pair's_order": {"agree": 2, "disagree": 1}}, "r²SCAN+rVV10 against rev-vdW-DF2": {"on_each_member's_sign": {"agree": 3, "disagree": 0}, "on_each_pair's_order": {"agree": 3, "disagree": 0}, "mean_difference": 0.113, "mean_absolute_difference_as_percent_of_the_mean_size": 8.5, "mean_absolute_difference_in_changes_between_members_as_percent_of_their_mean_size": 29.9}, "optB88-vdW against rev-vdW-DF2": {"on_each_member's_sign": {"agree": 3, "disagree": 0}, "on_each_pair's_order": {"agree": 3, "disagree": 0}, "mean_difference": -0.00667, "mean_absolute_difference_as_percent_of_the_mean_size": 3.5, "mean_absolute_difference_in_changes_between_members_as_percent_of_their_mean_size": 15.6}, "RPBE against rev-vdW-DF2": {"on_each_member's_sign": {"agree": 3, "disagree": 0}, "on_each_pair's_order": {"agree": 2, "disagree": 1}, "mean_difference": -0.0833, "mean_absolute_difference_as_percent_of_the_mean_size": 15.2, "mean_absolute_difference_in_changes_between_members_as_percent_of_their_mean_size": 57.1}}}]}